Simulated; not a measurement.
{"formula": "ZrP2Se6", "space_group": "R3", "property": "effective masses", "method": {"name": "r²SCAN+rVV10 without spin–orbit coupling or phonons, as the bare bands' conductivity masses, averaged over each edge's carriers at 300 K", "program": "The DFT code and BoltzTraP2 26.3.1", "known_error": "In our tests against HSE06 with spin–orbit coupling, r²SCAN's mean masses were 8% off for the electrons of 12 semiconductors and 13% off for the holes of nine, which were mostly too light."}, "notes": ["A carrier's mass is the harmonic mean over directions.", "The distance to the next band is the least at one k-point, among the states within 0.1 eV of the edge.", "Coordinates of k are in the reciprocal axes of the conventional cell.", "The remaining notes are on the crystal's structure and ground state.", "The gap in r²SCAN+rVV10 is typically 20 to 30% too narrow, by our tests."], "structure": {"cell": {"a": 6.484, "c": 20.136}, "sites": [["Zr", "3a", 0, 0, 0], ["P", "3a", 0, 0, 0.2771], ["P", "3a", 0, 0, 0.387], ["Se", "9b", 0.0028, 0.3598, 0.752], ["Se", "9b", 0.0066, 0.6397, 0.5794]], "relaxed_in": "r²SCAN+rVV10", "starting_structure": "a calculated one from the Alexandria database"}, "values": {"electron_mass_mₑ": 1.8, "electron_masses_by_direction_mₑ": {"in the ab plane": 1.5, "along c": 2.6}, "electron_density_of_states_mass_mₑ": 5.0, "effective_density_of_conduction_states_at_300_K_per_cm3": 2.8e+20, "conduction_bottom_at": "near k = (0.27, 0.24, 0.03)", "distance_to_the_next_conduction_band_eV": 0.29, "hole_mass_mₑ": 1.7, "hole_masses_by_direction_mₑ": {"in the ab plane": 1.3, "along c": 5.8}, "hole_density_of_states_mass_mₑ": 5.4, "effective_density_of_valence_states_at_300_K_per_cm3": 3.1e+20, "valence_top_at": "near k = (0.6, −0.29, 1)", "distance_to_the_next_valence_band_eV": 0.23}, "ground_state": {"method": "r²SCAN+rVV10", "program": "dft", "energy_above_hull_meV_per_atom": 0, "magnetic_order": "none"}, "run_times": {"this_property": ["r²SCAN+rVV10 single point with band energies, 2 runs (9 atoms, 50 k-points): 6 s (bands at 2 k-points) and 13 s (bands at 43 k-points) on 4 vCPUs (AMD EPYC).", "r²SCAN+rVV10 single point with band energies, 4 runs (9 atoms, 50 k-points): from 17 s (bands at 254 k-points) to 22 s (bands at 320 k-points) on 16 vCPUs (AMD EPYC), summing to 76 s.", "BoltzTraP2, band interpolation and Boltzmann transport (9 atoms, 6 bands, 532 irreducible k-points): 7 s on 4 vCPUs (AMD EPYC).", "Together these used 22 vCPU-minutes."]}}